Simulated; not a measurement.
{"formula": "C10H20O3S2", "space_group": "P-1", "property": "relaxed structure and formation energy", "method": {"name": "r²SCAN+rVV10", "program": "dft", "known_error": "On molecular and organic crystals with hydrogen in our tests, none with a Hubbard U, it put 14 formation energies 0.1 eV per atom below their measured enthalpies, and made volumes 5% too small, on average. Its competing phases and elements may have used any of our builds. Put on one zero, their energies agreed within 0.13 meV per atom in nine of ten, but about one magnetic run in fifty ended in another state."}, "notes": ["The hull is built from a list of measured and predicted phases of these elements, in the same method. Most of those were relaxed by a learned potential and then loosely by DFT, which in a few left the potential's cell as it was.", "The formation energy leaves out zero-point energy, which matters with so much hydrogen.", "The cohesive energy is relative to free atoms, and not to free molecules.", "An organic compound can lie far above the hull and still keep, since its bonds change only over high barriers.", "The groups are judged by their atoms' distances, and leave out bonds to metals.", "A label such as C1 counts that element's sites, in the structure's order.", "The formation energy is relative to graphite, H₂ molecules, O₂ molecules and orthorhombic S₈.", "Our list of phases has no other structure of this formula, so none was compared.", "In a crystal of molecules, the gap in r²SCAN+rVV10 was typically 35 to 45% narrower than by G₀W₀ in our tests."], "values": {"formation_energy_eV_per_atom": -0.241, "energy_above_hull_meV_per_atom": 162, "cohesive_energy_eV_per_atom": 4.2, "band_gap_eV": 4.68, "gap_is_direct": false, "least_direct_gap_eV": 4.75, "density_g_per_cm3": 1.4, "volume_Å3_per_atom": 8.54, "magnetic_order": "none", "covalent_groups_of_non_metals_per_formula_unit": {"C10H20O3S2": 1}, "dimensions_of_bonding": 0, "is_polar": false, "nearest_neighbours_Å": {"C–H": 1.09, "C–O": 1.42, "C–S": 1.81}, "neighbours": {"C1, C2, C5 and C10": "2 H at 1.09 Å (107 to 108° apart), 1 C at 1.51 to 1.52 Å and 1 S at 1.81 to 1.82 Å (C–C–S 112 to 116°)", "C3, C4, C6, C7, C8 and C9": "2 H at 1.09 to 1.10 Å (108° apart), 1 O at 1.42 to 1.43 Å and 1 C at 1.50 to 1.51 Å (O–C–C 108 to 113°)", "H1, H2, H3, H4, H5, H6, H7, H8, H9, H10, H11, H12, H13, H14, H15, H16, H17, H18, H19 and H20": "1 C at 1.09 to 1.10 Å", "O1, O2 and O3": "2 C at 1.42 to 1.43 Å (111 to 113° apart)", "S1 and S2": "2 C at 1.81 to 1.82 Å (103° apart)"}, "lowest_mixture_of_other_formulas": [{"formula": "CH4", "space_group": "I-43m", "share_of_atoms": 0.5, "formation_energy_eV_per_atom": -0.258, "structure_is_from": "the Materials Project"}, {"formula": "H2O", "space_group": "R-3", "share_of_atoms": 0.257, "formation_energy_eV_per_atom": -1.067, "structure_is_from": "the Materials Project"}, {"formula": "C", "share_of_atoms": 0.186}, {"formula": "S", "share_of_atoms": 0.057}], "energy_above_that_mixture_meV_per_atom": 162}, "structure": {"cell": {"a": 7.058, "b": 9.023, "c": 9.894, "alpha": 80.3, "beta": 86.04, "gamma": 74.28}, "sites": [["C", "2i", 0.0233, 0.1541, 0.3075], ["C", "2i", 0.0408, 0.142, 0.1554], ["C", "2i", 0.0731, 0.7123, 0.3259], ["C", "2i", 0.1983, 0.5711, 0.4121], ["C", "2i", 0.2227, 0.5933, 0.9907], ["C", "2i", 0.2241, 0.1868, 0.7887], ["C", "2i", 0.2766, 0.4951, 0.8771], ["C", "2i", 0.3899, 0.3171, 0.4025], ["C", "2i", 0.3931, 0.2305, 0.8425], ["C", "2i", 0.4138, 0.1757, 0.3338], ["H", "2i", 0.0199, 0.7251, 0.6746], ["H", "2i", 0.0428, 0.8111, 0.3831], ["H", "2i", 0.0854, 0.904, 0.6413], ["H", "2i", 0.1042, 0.0207, 0.1412], ["H", "2i", 0.0892, 0.5776, 0.0472], ["H", "2i", 0.1357, 0.2109, 0.1002], ["H", "2i", 0.1294, 0.5464, 0.5133], ["H", "2i", 0.1519, 0.7425, 0.2298], ["H", "2i", 0.1349, 0.1461, 0.8752], ["H", "2i", 0.1531, 0.516, 0.809], ["H", "2i", 0.2823, 0.0905, 0.7296], ["H", "2i", 0.3386, 0.5964, 0.4278], ["H", "2i", 0.341, 0.5599, 0.0642], ["H", "2i", 0.3629, 0.2894, 0.5133], ["H", "2i", 0.401, 0.5241, 0.8152], ["H", "2i", 0.4045, 0.2091, 0.2226], ["H", "2i", 0.4774, 0.2796, 0.7573], ["H", "2i", 0.4392, 0.9008, 0.6452], ["H", "2i", 0.4923, 0.1248, 0.8958], ["H", "2i", 0.4724, 0.646, 0.6131], ["O", "2i", 0.1052, 0.3171, 0.7046], ["O", "2i", 0.2329, 0.4402, 0.3431], ["O", "2i", 0.3326, 0.3356, 0.9391], ["S", "2i", 0.1945, 0.7985, 0.9297], ["S", "2i", 0.2505, 0.0533, 0.3962]], "relaxed_in": "r²SCAN+rVV10", "before_relaxation": {"source": "a measured one from the Crystallography Open Database", "space_group": "P-1", "cell": {"a": 7.213, "b": 9.102, "c": 10.08, "alpha": 80.49, "beta": 86.85, "gamma": 74.32}, "sites": [["C", "2i", 0.0299, 0.1581, 0.3054], ["C", "2i", 0.0442, 0.1444, 0.1567], ["C", "2i", 0.0694, 0.7113, 0.3227], ["C", "2i", 0.1928, 0.5734, 0.4084], ["C", "2i", 0.2199, 0.5954, 0.9851], ["C", "2i", 0.226, 0.1903, 0.7888], ["C", "2i", 0.2766, 0.4985, 0.8743], ["C", "2i", 0.3844, 0.3205, 0.4022], ["C", "2i", 0.3903, 0.236, 0.8404], ["C", "2i", 0.4101, 0.1808, 0.335], ["H", "2i", 0.004, 0.736, 0.6802], ["H", "2i", 0.043, 0.8, 0.3697], ["H", "2i", 0.065, 0.8907, 0.6496], ["H", "2i", 0.097, 0.038, 0.1434], ["H", "2i", 0.107, 0.5816, 0.0291], ["H", "2i", 0.124, 0.203, 0.1107], ["H", "2i", 0.133, 0.5527, 0.4927], ["H", "2i", 0.138, 0.7361, 0.2385], ["H", "2i", 0.151, 0.1546, 0.8664], ["H", "2i", 0.171, 0.5168, 0.8142], ["H", "2i", 0.275, 0.106, 0.7387], ["H", "2i", 0.315, 0.597, 0.4252], ["H", "2i", 0.32, 0.566, 0.0498], ["H", "2i", 0.359, 0.2974, 0.4978], ["H", "2i", 0.385, 0.5238, 0.8231], ["H", "2i", 0.401, 0.211, 0.238], ["H", "2i", 0.457, 0.281, 0.7656], ["H", "2i", 0.465, 0.886, 0.646], ["H", "2i", 0.478, 0.143, 0.8882], ["H", "2i", 0.499, 0.642, 0.6088], ["O", "2i", 0.1062, 0.3186, 0.7063], ["O", "2i", 0.231, 0.4424, 0.3413], ["O", "2i", 0.3313, 0.3402, 0.9353], ["S", "2i", 0.1866, 0.7993, 0.9266], ["S", "2i", 0.2517, 0.0585, 0.3935]]}}, "measured": ["Measured at 150 K: a = 7.213 Å, b = 9.102 Å, c = 10.080 Å, α = 80.49°, β = 86.85° and γ = 74.32° (Blake et al., Acta Crystallographica C, 1995; COD 2004298). The relaxed volume is 4.9% smaller. In the measured cell, the relaxed fractional coordinates put every atom but H within 0.07 Å of its measured place, and every H within 0.23 Å. A measured place of H is often rough, above all where it was found with X-rays, which hardly see H and put it too near the atom that it is bonded to."], "notes_on_the_results": {"notes": ["DFT reaches this structure both by itself and after a learned potential has taken the relaxation's first steps. No distortion of lower symmetry was looked for, except any that an order of spins or orbitals brings, so the crystal may be unstable against one.", "The strongest bonds, judged by their lengths, form separate C₁₀H₂₀O₃S₂ groups, and the shortest contact between those is H–H at 2.05 Å. Between atoms other than H it is C–O at 3.46 Å.", "No moments survive from a start with parallel spins.", "The band gap is indirect, from the zone-boundary point k = (0, 0, 0.5) to a point near k = (0.33, 0.25, −0.08). The least direct gap lies at a point near k = (−0.08, 0.13, 0.28). Here k is in the reciprocal axes of the conventional cell."]}, "run_times": {"relaxation_and_ground_state": ["The learned potential PET-MAD, first guess at the structure, which DFT may not use (70 atoms): 86 s on 4 vCPUs (AMD EPYC).", "r²SCAN+rVV10 single point, 2 runs (70 atoms, 18 k-points, spin-polarised): 13 s each on 16 vCPUs.", "r²SCAN+rVV10 relaxation, 3 runs (70 atoms): from 17 s (12 k-points, 9 steps) to 37 s (18 k-points, 10 steps) on 16 vCPUs, summing to 75 s.", "r²SCAN+rVV10 single point with band energies, 3 runs (70 atoms, 18 k-points): from 11 s (bands at 30 k-points) to 23 s (bands at 77 k-points) on 16 vCPUs, summing to 53 s.", "Together these used 47 vCPU-minutes."]}}